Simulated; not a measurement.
{"formula": "LiAl5Se8", "space_group": "P-42m", "property": "refractive index and optical absorption", "method": {"name": "r²SCAN+rVV10 by independent particles, moved to HSE06's gap, without excitons, local fields, phonons or spin–orbit coupling", "program": "dft", "known_error": "In our tests on 54 crystals with direct gaps over 1.2 eV, it missed the refractive index measured below the gap by 3% on average, while Abbe numbers were about a quarter too high, and absorption near the edge was often only half the measured."}, "notes": ["The onsets share the error of HSE06's gap. In our tests on 150 semiconductors to which it gave 1 to 4 eV, HSE06 missed the measured gap by 0.3 eV on average, and was up to about 1 eV too narrow in ionic ones.", "The remaining notes are on the crystal's structure and ground state.", "The gap in r²SCAN+rVV10 is typically 20 to 30% too narrow, by our tests."], "structure": {"cell": {"a": 5.43, "c": 11.436}, "sites": [["Li", "1a", 0, 0, 0], ["Al", "1b", 0.5, 0.5, 0.5], ["Al", "4m", 0, 0.5, 0.2524], ["Se", "4n", 0.237, 0.237, 0.3864], ["Se", "4n", 0.2601, 0.2601, 0.8668]], "relaxed_in": "r²SCAN+rVV10", "starting_structure": "a calculated one, made by putting other elements into a structure from the Materials Project or the Crystallography Open Database and relaxing it with the learned potential PET-OMat"}, "values": {"refractive_index_at_long_wavelengths": 2.31, "electronic_permittivity": 5.35, "refractive_index_at_589_nm": 2.42, "birefringence_at_long_wavelengths": 0.005, "birefringence_at_589_nm": 0.004, "abbe_number": 17, "onset_of_direct_absorption_at_1_per_μm_eV": 3.21, "onset_above_band_gap_eV": 0.49, "onset_of_direct_absorption_at_10_per_μm_eV": 4.47, "direct_absorption_at_589_nm_per_μm": 0, "efficiency_of_an_ideal_solar_cell_0.5_μm_thick_by_direct_absorption_percent": 2.3}, "ground_state": {"method": "r²SCAN+rVV10", "program": "dft", "energy_above_hull_meV_per_atom": 12, "magnetic_order": "none"}, "notes_on_the_results": {"notes": ["Every transition is moved up by 0.47 eV, which makes the least direct gap 3.04 eV, as in HSE06. The band gap in HSE06 is 2.72 eV, and without phonons nothing is absorbed between the two.", "The transition across r²SCAN+rVV10's least direct gap, at Γ, is weak: its Kane energy 2|p|²/m is 0.05 eV, as a mean over polarisations (0.08 across c and 0.00 along c). That is summed over the 2 transitions within about 0.03 eV of the lowest. The first transition at that point whose mean Kane energy is 1 eV or more lies 0.04 eV higher.", "Some polarisation reaches 1 per μm at 3.14 eV, and at 3.52 eV all of them do, a spread of 0.38 eV. By axis, it is first reached at 3.14 eV across c and 3.52 eV along c.", "Up to 10 eV, the mean ε₂, smoothed by 0.1 eV, has peaks of 11 at 6.0 eV and 11 at 6.6 eV.", "Sunlight (AM1.5G) offers 3.8 mA/cm² above the band gap of 2.72 eV, of which a film 500 nm thick on a mirror, with no reflection at its front, absorbs 1.1 by direct transitions. With only the radiative loss of a perfect absorber with that gap, a film's efficiency would be 2.3%. With so indirect a gap a real film also absorbs with a phonon's help, as silicon does, and could be far more efficient."]}, "run_times": {"this_property": ["HSE06 single point with band energies (14 atoms, 36 k-points, bands at 2 k-points): 43 s on 16 vCPUs (Intel Xeon).", "r²SCAN+rVV10 single point with independent-particle optics (14 atoms, 75 k-points, 136 bands, k·p interpolation between the k-points): 1.9 min on 4 vCPUs (Intel Xeon).", "r²SCAN+rVV10 single point with independent-particle optics (14 atoms, 75 k-points, 1 k-point for the optics, 28 empty bands): 60 s on 4 vCPUs (Intel Xeon).", "Together these used 23 vCPU-minutes."]}}